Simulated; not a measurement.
{"formula": "Y12Co6Sn", "space_group": "Im-3", "property": "relaxed structure and formation energy", "method": {"name": "r²SCAN", "program": "dft", "known_error": "On magnetic metals in our tests, it missed measured formation enthalpies by 0.08 eV per atom and volumes by 2% on average. Its competing phases and elements may have used any of our builds. Put on one zero, their energies agreed within 0.13 meV per atom in nine of ten, but about one magnetic run in fifty ended in another state."}, "notes": ["A learned potential took the relaxation's first steps, and DFT finished it. No distortion of lower symmetry was looked for, except any that an order of spins or orbitals brings, so the crystal may be unstable against one.", "The values with spin–orbit coupling rest on a further run, with no atom moved and the spins started along c. All the others leave it out.", "The hull is built from a list of measured and predicted phases of these elements, in the same method. Most of those were relaxed by a learned potential and then loosely by DFT, which in a few left the potential's cell as it was.", "In our tests the cohesive energies of 22 transition metals missed by 0.4 eV per atom on average, and a compound carries its elements' errors in proportion.", "The states at the Fermi level are averaged over about 0.1 eV.", "The formation energy is relative to hcp Y (ferromagnetic in r²SCAN, unlike the real metal; the moments lower that metal by about 40 meV per Y atom), ferromagnetic fcc Co (lower in r²SCAN than its usual form) and grey Sn.", "Our list of phases has no other structure of this formula, so none was compared.", "r²SCAN puts the magnetic metals Cr, Fe and Co too low in energy beside many of their compounds, so one that has been made can seem unstable, most of all where that element is among its competing phases. In our tests, the formation energies of CoSb, Co₂P, Zr₂Co, HfCo₂, FeGe, FeSi and Cr₃Si lay about 0.1 to 0.2 eV per atom above measured ones, but those of Pt's alloys with Cr or Fe (CrPt₃, FePt, FePt₃ and Fe₃Pt) lay about as far below. r²SCAN puts grey tin, the reference for Sn, about 0.1 eV per atom too far below white tin, the metal (against the real difference in Mehl et al., arXiv:2010.07168). So a metal's formation energy can be about 0.1 eV too high for each Sn atom, as our fit to measured intermetallics also finds, with a wide scatter. That changes its energy above the hull only where elemental Sn is a competing phase.", "r²SCAN can give a metal moments that are too large, or that the real one lacks, and can choose the wrong order."], "structure": {"cell": {"a": 9.727}, "sites": [["Y", "24g", 0, 0.1931, 0.3024], ["Co", "12e", 0.1108, 0, 0.5], ["Sn", "2a", 0, 0, 0]], "relaxed_in": "r²SCAN", "before_relaxation": {"source": "a calculated one from the Alexandria database", "space_group": "Im-3", "cell": {"a": 9.7}, "sites": [["Y", "24g", 0, 0.1947, 0.3029], ["Co", "12e", 0.1122, 0, 0.5], ["Sn", "2a", 0, 0, 0]]}}, "values": {"formation_energy_eV_per_atom": -0.191, "energy_above_hull_meV_per_atom": 13, "cohesive_energy_eV_per_atom": 4.46, "band_gap_eV": 0.0, "states_at_fermi_level_per_eV_per_atom": 0.53, "unenhanced_sommerfeld_coefficient_mJ_per_K2_per_mol_of_atoms": 1.26, "density_g_per_cm3": 5.55, "volume_Å3_per_atom": 24.22, "magnetic_order": "ferrimagnetic", "kind_of_order_is_decided_in_this_method": true, "net_moment_μB_per_formula_unit": 0.56, "formation_energy_with_spin_orbit_eV_per_atom": -0.192, "band_gap_with_spin_orbit_eV": 0.0, "states_at_fermi_level_with_spin_orbit_per_eV_per_atom": 0.53, "dimensions_of_bonding": 3, "is_polar": false, "nearest_neighbours_Å": {"Co–Co": 2.16, "Y–Co": 2.71, "Y–Sn": 3.49}, "neighbours": {"Y": "4 Co (1 at 2.71, 2 at 2.90 and 1 at 3.52 Å), 1 Sn at 3.49 Å and 10 Y at 3.55 to 3.84 Å", "Co": "1 Co at 2.16 Å and 8 Y (2 at 2.71, 4 at 2.90 and 2 at 3.52 Å)", "Sn": "12 Y at 3.49 Å [icosahedron]"}, "lowest_mixture_of_other_formulas": [{"formula": "Y12Co5Sn", "space_group": "Immm", "share_of_atoms": 0.77, "formation_energy_eV_per_atom": -0.206, "structure_is_by_analogy": true}, {"formula": "YCo", "space_group": "R-3m", "share_of_atoms": 0.204, "formation_energy_eV_per_atom": -0.116, "structure_is_from": "the Materials Project"}, {"formula": "Y5Sn3", "space_group": "P6_3/mcm", "share_of_atoms": 0.026, "formation_energy_eV_per_atom": -0.866, "structure_is_from": "the Materials Project"}], "energy_above_that_mixture_meV_per_atom": 13}, "notes_on_the_results": {"notes": ["The relaxed crystal is itself among the listed phases, one built by analogy with a form of Sm₁₂Co₆Sn."]}, "run_times": {"relaxation_and_ground_state": ["The learned potential PET-OMat, first guess at the structure, which DFT may not use (19 atoms): 9 s on 4 vCPUs (AMD EPYC).", "r²SCAN single point, 2 runs (19 atoms): 15 s (5×5×5 k-mesh, light settings) and 25 s (3×3×3 k-mesh, spin-polarised) on 4 vCPUs (AMD EPYC).", "r²SCAN single point, 10 runs (spin-polarised): from 9 s (19 atoms, 5×5×5 k-mesh, light settings) to 2.1 min (38 atoms, 108 k-points) on 16 vCPUs (AMD EPYC), summing to 7.2 min.", "r²SCAN relaxation, 4 runs: from 15 s (19 atoms, 5×5×5 k-mesh, 5 steps) to 81 s (38 atoms, 54 k-points, spin-polarised, 5 steps) on 16 vCPUs (AMD EPYC), summing to 2.3 min.", "r²SCAN single point with band energies, 3 runs (19 atoms, 6×6×6 k-mesh, spin-polarised): from 27 s (bands at 21 k-points) to 44 s (bands at 45 k-points) on 16 vCPUs (AMD EPYC), summing to 1.7 min.", "r²SCAN single point with density of states (19 atoms, 4×4×4 k-mesh, 8×8×8 k-mesh for the density of states, spin-polarised): 21 s on 16 vCPUs (AMD EPYC).", "r²SCAN+SOC single point with density of states (19 atoms, 4×4×4 k-mesh, 8×8×8 k-mesh for the density of states): 2.8 min on 16 vCPUs (AMD EPYC).", "Together these used 3.9 vCPU-hours."]}}